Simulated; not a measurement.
{"formula": "SrF2", "space_group": "Fm-3m", "property": "sound speeds, the Debye temperature, and rough estimates of the thermal conductivity", "method": {"name": "Christoffel's equation for sound, starting from the crystal as relaxed in rev-vdW-DF2", "program": "VASP 6.6.1", "run_in": "rev-vdW-DF2", "by_quantity": ["Debye temperature, longitudinal speed of sound, transverse speed of sound: rev-vdW-DF2, from the elastic constants"], "in_general": "The elastic constants, from strained cells in the ground state's own method, give the speeds and the Debye temperature. Cahill's model gives the conductivity of a glass, and Slack's formula a rough one for the crystal, with no scattering calculated and the anharmonicity guessed from Poisson's ratio. In our test on 51 measured crystals, with r²SCAN's elastic constants, Slack's was typically off by a factor of 2.6, either way. The ground state's own program gives the stresses. Our own scripts fit the elastic constants to them, and apply the published formulas."}, "values": {"longitudinal_sound_speed_of_a_polycrystal_in_km/s": 5.22, "shear_sound_speed_of_a_polycrystal_in_km/s": 2.83, "Debye_mean_of_the_sound_speeds_in_km/s": 3.15, "highest_sound_speed_in_any_direction_in_km/s": 5.36, "lowest_sound_speed_in_any_direction_in_km/s": 2.71, "acoustic_impedance_of_a_polycrystal_in_MRayl": 22.2, "Debye_temperature_from_the_elastic_constants_in_K": 370, "least_lattice_thermal_conductivity_at_300_K_by_Cahill's_model_in_W/(m_K)": 0.85, "lattice_thermal_conductivity_at_300_K_by_Slack's_formula_in_W/(m_K)": 9.1}, "structure": {"cell": {"a": 5.808}, "sites": [["Sr", "4a", 0, 0, 0], ["F", "8c", 0.25, 0.25, 0.25]], "relaxed_in": "rev-vdW-DF2", "starting_structure": "a measured one from the Crystallography Open Database"}, "notes_on_the_results": {"notes": ["Sound, from the elastic constants by VASP's rev-vdW-DF2: in a polycrystal 5.22 km/s lengthwise and 2.83 in shear, from a bulk modulus of 70.6 GPa, a shear modulus of 34.1 GPa and a density of 4.26 g/cm³. Its acoustic impedance is 22.2 MRayl.", "The three waves' speeds in km/s are 5.36, 2.71 and 2.71 along a. Over all directions they range from 2.71 to 5.36.", "Debye temperature: 370 K, from a mean speed of 3.15 km/s, which is over the single crystal's directions and weights the slowest waves most.", "Cahill's model gives 0.85 W/(m K) at 300 K for the conductivity that its lattice would have as a glass, which is roughly the least that it could have.", "Slack's formula gives 9.1 W/(m K) at 300 K, for 3 atoms in the primitive cell and a Grüneisen parameter of 1.72, which is only guessed from Poisson's ratio, 0.29. No scattering of phonons was calculated."]}, "run_times": {"this_calculation": ["The learned potential PET-OMat, finite-difference Hessian to precondition DFT's relaxation, 2 runs (3 atoms): 9 s each on 4 vCPUs (AMD EPYC).", "VASP, rev-vdW-DF2 relaxation in a fixed cell for the elastic constants, 2 runs (3 atoms, 7×7×7 k-mesh, 2 steps): 30 to 32 s each on 16 vCPUs (AMD EPYC).", "Together these used 18 vCPU-minutes."]}}